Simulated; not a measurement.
{"formula": "NbGa2Al", "space_group": "I-4m2", "property": "surface energy and work function", "of": {"face": "(1 0 1)", "terminations": ["Ga, with Al at 0.87 Å beneath it as cut", "Ga, with Nb at 0.87 Å beneath it as cut"]}, "method": {"name": "r²SCAN on a slab", "program": "dft", "known_error": "In our r²SCAN tests, work functions were 0.2 eV too low on average and up to 0.7 (37 faces of 16 crystals), and five elements' mean surface energies within 21% of measurement; compounds' are untested."}, "notes": ["The surface stress is rough: in our test on one face of a metal, it went from 0.8 to 1.9 N/m with the mesh and the thickness.", "The cut breaks 16.7 Ga–Al (2.68 to 2.89 Å), 16.7 Ga–Ga (2.89 Å), 16.7 Nb–Ga (2.68 to 2.89 Å) and 5.6 Nb–Al (2.89 Å) bonds per nm², for the two new faces together.", "The slab's two sides differ, so its energy and stress are their means, and any pair of numbers is in the order of the terminations.", "The slab is bare and stoichiometric. A learned potential (PET-OMat) chose its cut and starting positions, from which r²SCAN relaxed it, with its middle held. A reconstruction may have been missed, and no other thickness was tried."], "values": {"mean_surface_energy_J_per_m2": 1.93, "work_function_eV": [4.21, 4.43], "mean_tensile_surface_stress_averaged_over_directions_N_per_m": 1.6, "outer_atoms_move_out_from_slab_middle_A": [{"Ga": -0.09}, {"Ga": -0.09}]}, "structure": {"cell": {"a": 3.796, "c": 8.698}, "sites": [["Nb", "2a", 0, 0, 0], ["Ga", "2b", 0, 0, 0.5], ["Ga", "2c", 0, 0.5, 0.25], ["Al", "2d", 0, 0.5, 0.75]], "relaxed_in": "r²SCAN", "starting_structure": "a calculated one from the Alexandria database", "slab": {"atoms": 16, "thickness_A": 13.9, "surface_cell": {"a": 3.8, "b": 5.11, "gamma": 111.8}}}, "ground_state": {"method": "r²SCAN", "program": "dft", "energy_above_hull_meV_per_atom": 0, "magnetic_order": "none"}, "notes_on_the_results": {"notes": ["Another cut of this face gives 1.74 J/m², as the mean of its two sides."]}, "run_times": {"this_property": ["The learned potential PET-OMat, first guess at the structure, which DFT may not use (4 atoms): 8 s on 4 vCPUs (AMD EPYC).", "The learned potential PET-OMat, screening and relaxations of candidate slabs, 3 runs (at most 112 atoms): from 17 s (1 face) to 60 s (13 faces) on 16 vCPUs, summing to 1.9 min.", "r²SCAN relaxation in a fixed cell, 4 runs (cell with vacuum): from 16 s (16 atoms, 100 k-points, 6 steps) to 56 s (32 atoms, 40 k-points, 6 steps) on 16 vCPUs (AMD EPYC), summing to 2.4 min.", "r²SCAN single point, 5 runs: from 20 s (16 atoms, 225 k-points, cell with vacuum) to 98 s (32 atoms, 88 k-points, cell with vacuum) on 16 vCPUs (AMD EPYC), summing to 3.6 min.", "r²SCAN single point, 3 runs (4 atoms): from 14 s (15×15×15 k-mesh) to 77 s (3,509 k-points) on 4 vCPUs, summing to 2.0 min.", "Together these used 2.2 vCPU-hours.", "These runs were for 4 cuts of its faces together."]}}